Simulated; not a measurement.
{"formula": "NbMo", "space_group": "Imma", "property": "relaxed structure and formation energy", "method": {"name": "r²SCAN", "program": "dft", "known_error": "On alloys and other crystals with few anions or none in our tests, it missed measured formation enthalpies by 0.05 eV per atom and volumes by 1.5% on average. Its competing phases and elements may have used any of our builds. Put on one zero, their energies agreed within 0.13 meV per atom in nine of ten, but about one magnetic run in fifty ended in another state."}, "notes": ["A learned potential took the relaxation's first steps, and DFT finished it. No distortion of lower symmetry was looked for, except any that an order of spins or orbitals brings, so the crystal may be unstable against one.", "The hull is built from a list of measured and predicted phases of these elements, in the same method. Most of those were relaxed by a learned potential and then loosely by DFT, which in a few left the potential's cell as it was.", "In our tests the cohesive energies of 22 transition metals missed by 0.4 eV per atom on average, and a compound carries its elements' errors in proportion.", "The states at the Fermi level are averaged over about 0.1 eV.", "The formation energy is relative to bcc Nb and bcc Mo."], "caution": "Some of these results are doubtful; see the notes after them.", "values": {"formation_energy_eV_per_atom": -0.121, "energy_above_hull_meV_per_atom": 9, "cohesive_energy_eV_per_atom": 6.15, "band_gap_eV": 0.0, "states_at_fermi_level_per_eV_per_atom": 0.55, "unenhanced_sommerfeld_coefficient_mJ_per_K2_per_mol_of_atoms": 1.29, "density_g_per_cm3": 9.38, "volume_Å3_per_atom": 16.71, "magnetic_order": "none", "dimensions_of_bonding": 3, "is_polar": false, "nearest_neighbours_Å": {"Mo–Mo": 2.74, "Nb–Mo": 2.77}, "neighbours": {"Nb": "8 Mo (4 at 2.77, 2 at 2.81 and 2 at 3.22 Å) and 6 Nb (2 at 2.87, 2 at 3.17 and 2 at 3.21 Å)", "Mo": "6 Mo (2 at 2.74, 2 at 3.21 and 2 at 3.29 Å) and 8 Nb (4 at 2.77, 2 at 2.81 and 2 at 3.22 Å)"}, "lowest_mixture_of_other_formulas": [{"formula": "Nb4Mo5", "space_group": "P-3m1", "share_of_atoms": 0.5, "formation_energy_eV_per_atom": -0.133, "structure_is_by_analogy": true}, {"formula": "Nb5Mo4", "space_group": "P-3m1", "share_of_atoms": 0.5, "formation_energy_eV_per_atom": -0.125, "structure_is_by_analogy": true}], "energy_above_that_mixture_meV_per_atom": 7}, "measured": ["Measured on Nb0.5Mo0.5 (alloy, bcc, Im-3m): Sommerfeld coefficient 2.01 mJ/(K²·mol of atoms)."], "structure": {"cell": {"a": 3.214, "b": 4.515, "c": 9.21}, "sites": [["Nb", "4e", 0, 0.25, 0.1206], ["Mo", "4e", 0, 0.25, 0.6296]], "relaxed_in": "r²SCAN", "before_relaxation": {"source": "a calculated one from the Alexandria database", "space_group": "Imma", "cell": {"a": 3.227, "b": 4.545, "c": 9.22}, "sites": [["Nb", "4e", 0, 0.25, 0.1212], ["Mo", "4e", 0, 0.25, 0.6292]]}}, "notes_on_the_results": {"notes": ["The crystal lies 9 meV per atom above another structure of this formula, one from OQMD in space group Pm-3m. That structure has a formation energy of −0.130 eV per atom and 16.7 Å³ per atom, and is listed with 2 atoms in its primitive cell. On its own mesh of k-points, that structure's gap is zero in r²SCAN.", "No lower state came from starting with parallel or opposed spins."]}, "run_times": {"relaxation_and_ground_state": ["The learned potential PET-MAD, first guess at the structure, which DFT may not use (4 atoms): 23 s on 4 vCPUs (AMD EPYC).", "r²SCAN single point, 10 runs: from 6 s (4 atoms, 480 k-points, light settings) to 21 s (8 atoms, 240 k-points, spin-polarised, light settings) on 4 vCPUs (Intel Xeon), summing to 2.0 min.", "r²SCAN single point (8 atoms, 288 k-points, spin-polarised, light settings): 7 s on 16 vCPUs (AMD EPYC).", "r²SCAN relaxation (4 atoms, 512 k-points, 7 steps): 11 s on 4 vCPUs (Intel Xeon).", "r²SCAN relaxation (4 atoms, 3,456 k-points, 6 steps): 9 s on 16 vCPUs (AMD EPYC).", "r²SCAN single point with band energies (4 atoms, 648 k-points, bands at 478 k-points): 15 s on 4 vCPUs (Intel Xeon).", "Together these used 16 vCPU-minutes."]}}